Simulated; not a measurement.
{"formula": "Ca2Pd3Al", "space_group": "R-3m", "property": "surface energy and work function", "of": {"face": "(0 1 -1 2)", "terminations": ["Ca, with 2 Pd at 0.93 Å beneath it as cut", "PdAl, with Ca at 0.98 Å beneath it as cut"]}, "method": {"name": "r²SCAN on a slab", "program": "dft", "known_error": "In our r²SCAN tests, work functions were 0.2 eV too low on average and up to 0.7 (37 faces of 16 crystals), and five elements' mean surface energies within 21% of measurement; compounds' are untested."}, "notes": ["The surface stress is rough: in our test on one face of a metal, it went from 0.8 to 1.9 N/m with the mesh and the thickness.", "The cut breaks 23.7 Ca–Pd (2.99 to 3.24 Å), 10.1 Ca–Al (3.31 Å), 6.8 Ca–Ca (3.13 to 3.40 Å), 6.8 Pd–Al (2.61 Å) and 6.8 Pd–Pd (2.83 Å) bonds per nm², for the two new faces together.", "The slab's two sides differ, so its energy and stress are their means, and any pair of numbers is in the order of the terminations.", "The slab is bare and stoichiometric. A learned potential (PET-OMat) chose its cut and starting positions, from which r²SCAN relaxed it, with its middle held. A reconstruction may have been missed, and no other thickness was tried."], "structure": {"cell": {"a": 5.668, "c": 12.194}, "sites": [["Ca", "6c", 0, 0, 0.3718], ["Pd", "9d", 0.5, 0, 0.5], ["Al", "3a", 0, 0, 0]], "relaxed_in": "r²SCAN", "starting_structure": "a calculated one from the Alexandria database", "slab": {"atoms": 24, "thickness_A": 15.3, "surface_cell": {"a": 5.22, "b": 5.67, "gamma": 90.0}}}, "values": {"mean_surface_energy_J_per_m2": 1.11, "work_function_eV": [2.74, 3.84], "mean_tensile_surface_stress_averaged_over_directions_N_per_m": 1.5, "outer_atoms_move_out_from_slab_middle_A": [{"Ca": 0.07}, {"Al": -0.2, "Pd": -0.19}]}, "ground_state": {"method": "r²SCAN", "program": "dft", "energy_above_hull_meV_per_atom": 0, "magnetic_order": "none"}, "notes_on_the_results": {"notes": ["Another cut of this face gives 1.08 J/m²."]}, "run_times": {"this_property": ["The learned potential PET-OMat, first guess at the structure, which DFT may not use (6 atoms): 20 s on 4 vCPUs (Intel Xeon).", "The learned potential PET-OMat, screening and relaxations of candidate slabs, 3 runs (at most 112 atoms): from 27 s (1 face) to 3.0 min (12 faces) on 16 vCPUs, summing to 4.0 min.", "r²SCAN relaxation in a fixed cell, 6 runs (cell with vacuum): from 16 s (18 atoms, 49 k-points, 4 steps) to 2.2 min (48 atoms, 28 k-points, 4 steps) on 16 vCPUs, summing to 6.1 min.", "r²SCAN single point, 9 runs: from 10 s (24 atoms, 100 k-points, cell with vacuum) to 2.4 min (36 atoms, 66 k-points, cell with vacuum) on 16 vCPUs, summing to 8.8 min.", "r²SCAN single point, 3 runs (6 atoms): from 73 s (1,815 k-points) to 2.6 min (1,870 k-points) on 4 vCPUs (Intel Xeon), summing to 5.0 min.", "Together these used 5.4 vCPU-hours.", "These runs were for 6 cuts of its faces together."]}}